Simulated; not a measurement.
{"formula": "La2MnTiS6", "space_group": "P2_1/c", "property": "infrared spectrum", "method": {"name": "r²SCAN, from the harmonic vibrations at Γ and the Born charges, with those charges from Berry phases, and with the electronic permittivity in HSE06", "program": "dft", "known_error": "In our tests of r²SCAN on 200 measured infrared and Raman lines of 41 crystals, half of the frequencies were within 1.6% and nine in ten within 7%, soft ones worst, but no intensity was compared with a measurement; none of those tests was on a magnet."}, "notes": ["In our tests HSE06's electronic permittivity was 5% below the measured one in MnO, and 7 to 25% below PBEsol+U's in four oxides.", "By symmetry, the optical modes are 12Ag + 12Bg, seen in Raman spectra alone; and 17Au + 16Bu, seen in infrared spectra alone.", "Only a few kinds of bond are examined in naming a mode's motion, so it may also stretch others.", "The magnetic order has less symmetry than the atoms, and the modes are averaged over its domains, so any splitting that it causes is left out.", "The lines are at their harmonic, transverse frequencies. Stability away from Γ wasn't calculated. Intensities are areas, averaged over directions and for a mole of the formula as it's written. A relative one has the largest as 100, and is null where symmetry forbids the line. Brackets give the direction of the field that is absorbed. Only the main shares of the kinetic energy are given.", "The remaining notes are on the crystal's structure and ground state.", "r²SCAN can choose the wrong magnetic order, or give one to a crystal that really has none."], "caution": "The crystal's structure or ground state is in some doubt; see the notes after the results.", "structure": {"cell": {"a": 6.456, "b": 7.115, "c": 11.352, "beta": 124.31}, "sites": [["La", "4e", 0.2149, 0.0964, 0.7488], ["Mn", "2a", 0, 0, 0], ["Ti", "2d", 0.5, 0, 0.5], ["S", "4e", 0.1386, 0.1827, 0.4495], ["S", "4e", 0.2716, 0.6971, 0.448], ["S", "4e", 0.3586, 0.0215, 0.2532]], "relaxed_in": "r²SCAN", "starting_structure": "a calculated one from the Alexandria database"}, "values": {"infrared_active_lines": 33, "strongest_line_cm-1": 120, "its_intensity_km_per_mol": 1252, "total_intensity_km_per_mol": 10049, "highest_polar_longitudinal_frequency_cm-1": 392, "lines": [{"frequency_cm-1": 44, "symmetry": "Au (∥ b)", "relative_intensity": 17, "raman_active": false, "kinetic_energy": "La 46%, Ti 27%"}, {"frequency_cm-1": 71, "symmetry": "Bu (⊥ b)", "relative_intensity": 1, "raman_active": false, "kinetic_energy": "La 54%, Ti 27%"}, {"frequency_cm-1": 72, "symmetry": "Au (∥ b)", "relative_intensity": 0, "raman_active": false, "kinetic_energy": "La 77%"}, {"frequency_cm-1": 74, "symmetry": "Bg", "relative_intensity": null, "raman_active": true, "kinetic_energy": "La 92%"}, {"frequency_cm-1": 81, "symmetry": "Bu (⊥ b)", "relative_intensity": 3, "raman_active": false, "kinetic_energy": "Mn 63%, Ti 18%"}, {"frequency_cm-1": 82, "symmetry": "Ag", "relative_intensity": null, "raman_active": true, "kinetic_energy": "La 90%"}, {"frequency_cm-1": 90, "symmetry": "Ag", "relative_intensity": null, "raman_active": true, "kinetic_energy": "La 97%"}, {"frequency_cm-1": 92, "symmetry": "Au (∥ b)", "relative_intensity": 25, "raman_active": false, "kinetic_energy": "Mn 52%, Ti 22%, La 18%"}, {"frequency_cm-1": 95, "symmetry": "Ag", "relative_intensity": null, "raman_active": true, "kinetic_energy": "La 89%"}, {"frequency_cm-1": 95, "symmetry": "Bu (⊥ b)", "relative_intensity": 22, "raman_active": false, "kinetic_energy": "Mn 49%, La 28%, Ti 18%"}, {"frequency_cm-1": 97, "symmetry": "Au (∥ b)", "relative_intensity": 16, "raman_active": false, "kinetic_energy": "Mn 50%, La 36%"}, {"frequency_cm-1": 107, "symmetry": "Au (∥ b)", "relative_intensity": 4, "raman_active": false, "kinetic_energy": "Mn 52%, Ti 28%, S 17%"}, {"frequency_cm-1": 108, "symmetry": "Bg", "relative_intensity": null, "raman_active": true, "kinetic_energy": "La 81%, S 19%"}, {"frequency_cm-1": 114, "symmetry": "Bu (⊥ b)", "relative_intensity": 12, "raman_active": false, "kinetic_energy": "Mn 35%, La 28%, S 19%"}, {"frequency_cm-1": 115, "symmetry": "Bg", "relative_intensity": null, "raman_active": true, "kinetic_energy": "La 85%"}, {"frequency_cm-1": 120, "symmetry": "Bu (⊥ b)", "relative_intensity": 100, "raman_active": false, "kinetic_energy": "S 57%, La 27%"}, {"frequency_cm-1": 138, "symmetry": "Au (∥ b)", "relative_intensity": 25, "raman_active": false, "kinetic_energy": "S 73%"}, {"frequency_cm-1": 151, "symmetry": "Bu (⊥ b)", "relative_intensity": 62, "raman_active": false, "kinetic_energy": "S 72%"}, {"frequency_cm-1": 154, "symmetry": "Au (∥ b)", "relative_intensity": 64, "raman_active": false, "kinetic_energy": "S 63%, La 20%"}, {"frequency_cm-1": 157, "symmetry": "Ag", "relative_intensity": null, "raman_active": true, "kinetic_energy": "S 93%"}, {"frequency_cm-1": 160, "symmetry": "Bg", "relative_intensity": null, "raman_active": true, "kinetic_energy": "S 84%, La 16%"}, {"frequency_cm-1": 172, "symmetry": "Au (∥ b)", "relative_intensity": 16, "raman_active": false, "kinetic_energy": "S 80%"}, {"frequency_cm-1": 173, "symmetry": "Bu (⊥ b)", "relative_intensity": 7, "raman_active": false, "kinetic_energy": "S 83%"}, {"frequency_cm-1": 177, "symmetry": "Ag", "relative_intensity": null, "raman_active": true, "kinetic_energy": "S 99%"}, {"frequency_cm-1": 178, "symmetry": "Bg", "relative_intensity": null, "raman_active": true, "kinetic_energy": "S 97%"}, {"frequency_cm-1": 187, "symmetry": "Bu (⊥ b)", "relative_intensity": 20, "raman_active": false, "kinetic_energy": "S 31%, Ti 31%, Mn 25%"}, {"frequency_cm-1": 188, "symmetry": "Au (∥ b)", "relative_intensity": 5, "raman_active": false, "kinetic_energy": "S 60%, Mn 26%"}, {"frequency_cm-1": 191, "symmetry": "Au (∥ b)", "relative_intensity": 52, "raman_active": false, "kinetic_energy": "S 79%"}, {"frequency_cm-1": 191, "symmetry": "Bu (⊥ b)", "relative_intensity": 76, "raman_active": false, "kinetic_energy": "S 40%, Mn 32%, Ti 28%"}, {"frequency_cm-1": 192, "symmetry": "Bg", "relative_intensity": null, "raman_active": true, "kinetic_energy": "S 94%"}, {"frequency_cm-1": 193, "symmetry": "Ag", "relative_intensity": null, "raman_active": true, "kinetic_energy": "S 99%"}, {"frequency_cm-1": 196, "symmetry": "Au (∥ b)", "relative_intensity": 3, "raman_active": false, "kinetic_energy": "Ti 39%, Mn 24%, S 22%"}, {"frequency_cm-1": 199, "symmetry": "Bu (⊥ b)", "relative_intensity": 27, "raman_active": false, "kinetic_energy": "S 79%"}, {"frequency_cm-1": 207, "symmetry": "Bg", "relative_intensity": null, "raman_active": true, "kinetic_energy": "S 94%"}, {"frequency_cm-1": 216, "symmetry": "Au (∥ b)", "relative_intensity": 29, "raman_active": false, "kinetic_energy": "S 54%, Ti 31%"}, {"frequency_cm-1": 218, "symmetry": "Ag", "relative_intensity": null, "raman_active": true, "kinetic_energy": "S 98%"}, {"frequency_cm-1": 220, "symmetry": "Bu (⊥ b)", "relative_intensity": 40, "raman_active": false, "kinetic_energy": "S 62%, Ti 27%"}, {"frequency_cm-1": 233, "symmetry": "Ag", "relative_intensity": null, "raman_active": true, "kinetic_energy": "S 93%"}, {"frequency_cm-1": 237, "symmetry": "Bg", "relative_intensity": null, "raman_active": true, "kinetic_energy": "S 97%"}, {"frequency_cm-1": 240, "symmetry": "Ag", "relative_intensity": null, "raman_active": true, "kinetic_energy": "S 97%"}, {"frequency_cm-1": 243, "symmetry": "Au (∥ b)", "relative_intensity": 17, "raman_active": false, "kinetic_energy": "S 67%, Ti 21%"}, {"frequency_cm-1": 247, "symmetry": "Bu (⊥ b)", "relative_intensity": 18, "raman_active": false, "kinetic_energy": "Ti 43%, S 28%, Mn 21%"}, {"frequency_cm-1": 256, "symmetry": "Ag", "relative_intensity": null, "raman_active": true, "kinetic_energy": "S 99%"}, {"frequency_cm-1": 263, "symmetry": "Au (∥ b)", "relative_intensity": 12, "raman_active": false, "kinetic_energy": "S 76%", "motion": "stretches Mn–S"}, {"frequency_cm-1": 264, "symmetry": "Bg", "relative_intensity": null, "raman_active": true, "kinetic_energy": "S 96%"}, {"frequency_cm-1": 265, "symmetry": "Bu (⊥ b)", "relative_intensity": 9, "raman_active": false, "kinetic_energy": "S 84%", "motion": "stretches Ti–S"}, {"frequency_cm-1": 269, "symmetry": "Ag", "relative_intensity": null, "raman_active": true, "kinetic_energy": "S 98%"}, {"frequency_cm-1": 272, "symmetry": "Bu (⊥ b)", "relative_intensity": 9, "raman_active": false, "kinetic_energy": "S 94%"}, {"frequency_cm-1": 278, "symmetry": "Au (∥ b)", "relative_intensity": 0, "raman_active": false, "kinetic_energy": "S 86%"}, {"frequency_cm-1": 284, "symmetry": "Bg", "relative_intensity": null, "raman_active": true, "kinetic_energy": "S 98%"}, {"frequency_cm-1": 285, "symmetry": "Au (∥ b)", "relative_intensity": 9, "raman_active": false, "kinetic_energy": "S 87%", "motion": "stretches Ti–S and Mn–S"}, {"frequency_cm-1": 288, "symmetry": "Bu (⊥ b)", "relative_intensity": 23, "raman_active": false, "kinetic_energy": "S 80%, Ti 16%", "motion": "stretches Ti–S"}, {"frequency_cm-1": 306, "symmetry": "Bu (⊥ b)", "relative_intensity": 78, "raman_active": false, "kinetic_energy": "S 82%, Ti 15%", "motion": "stretches Ti–S"}, {"frequency_cm-1": 310, "symmetry": "Bg", "relative_intensity": null, "raman_active": true, "kinetic_energy": "S 99%", "motion": "stretches Mn–S and Ti–S"}, {"frequency_cm-1": 312, "symmetry": "Au (∥ b)", "relative_intensity": 0, "raman_active": false, "kinetic_energy": "S 62%, Ti 37%", "motion": "stretches Ti–S"}, {"frequency_cm-1": 337, "symmetry": "Bg", "relative_intensity": null, "raman_active": true, "kinetic_energy": "S 98%", "motion": "stretches Ti–S and Mn–S"}, {"frequency_cm-1": 347, "symmetry": "Ag", "relative_intensity": null, "raman_active": true, "kinetic_energy": "S 100%", "motion": "stretches Ti–S and Mn–S"}]}, "ground_state": {"method": "r²SCAN", "program": "dft", "energy_above_hull_meV_per_atom": 0, "magnetic_order": "antiferromagnetic"}, "notes_on_the_results": {"notes": ["The Born charges, as means over directions and each element's atoms, are 4.31 for La, 3.04 for Mn, 6.93 for Ti and −3.10 for S. A line's dipole needn't follow from the mean Born charges, since their principal values run from −4.87 to −1.96 for S.", "The remaining notes are on the crystal's structure and ground state.", "Without a U, the gap in r²SCAN of a compound with moments on an open d shell can be several times too narrow."]}, "run_times": {"this_property": ["r²SCAN finite-difference Γ-point phonons with their ground state (40 atoms, 30 k-points, spin-polarised): 2.4 h on 16 vCPUs (Intel Xeon).", "r²SCAN single point with Berry-phase polarisation, 61 runs (40 atoms, 96 k-points, spin-polarised): 2.5 to 7.9 min each on 16 vCPUs, summing to 5.7 h.", "HSE06 single point (40 atoms, 12 k-points, spin-polarised): 3.5 min on 16 vCPUs (Intel Xeon).", "HSE06 DFPT permittivity and Born charges with their ground state (40 atoms, 12 k-points, further k-points of its own for the field's response, spin-polarised): 86 min on 32 vCPUs (Intel Xeon).", "Together these used 177 vCPU-hours."]}}